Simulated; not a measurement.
{"subject": "Diffusion of the Ti vacancy along the Σ13 (320)[001] symmetric tilt boundary of TiN (rock salt)", "series": ["Vacancies, alone or with a guest, diffusing along the Σ13 (320)[001] symmetric tilt boundary of TiN (rock salt), in which the moving element changes", "Diffusion of the Ti vacancy along grain boundaries of TiN (rock salt), in which the boundary changes"], "method": "Plane-wave PAW r²SCAN, at a cutoff of 510 eV, with no spin–orbit coupling, zero-point energy, tunnelling or entropy. The periodic cell has 252 sites and one defect, 9.9 Å from its images. Its size is fixed, as are the atoms at its second boundary, 12.8 Å away. The perfect crystal's cell has 128 sites, and meshes that are about as dense. A learned potential proposed the defect's forms and the hops between them, some of several atoms at once, within about 4.5 Å of the boundary. An optimiser of ours then relaxed on r²SCAN's forces the forms that might be lowest, and the forms and saddles of the lowest routes, aiming at 0.03 eV/Å, on 4 k-points and with a Gaussian smearing of 0.25 eV. Those runs had no spin. For some lesser hop it found only a path that stays under the route's top, and no saddle. Hops in which atoms pass from site to site in a ring round the cell were left out. Each relaxed hop was traced from end to end, in steps that move no atom by more than about 1 Å, so a short one may have no points but its ends and its top. No frequencies were calculated. Each energy is a single point on 23 k-points, with a search for lower electronic states, extrapolated from a smearing of 0.15 eV. There the program solves a few k-points and interpolates to the rest, and the search's trials take a coarser mesh. The other methods are such single points on r²SCAN's deciding structures, on 23 k-points, scaled to their own volume of TiN: PBEsol (480 eV, lengths × 0.9931) and RPBE (480 eV, lengths × 1.01). Lengths, charges and moments are r²SCAN's. A route is a chain of hops that carries the defect on without end, at least partly along the named direction, and its migration barrier is its highest point over that defect's lowest form. Of the host's atoms only Ti was sent from site to site, so forms and routes with antisites weren't sought, though any that turned up count. They could raise or lower the barrier. The clean boundary has the crystal's composition, and a strongly bound defect may mean that a real one doesn't. Each migration barrier counts from the lowest state in its own cell, so where the boundary binds the mover it can have a higher one than the crystal and still carry more.", "known_errors": "In random cases without a gap, a second search, twice as hard and on another potential, changed the easiest direction's value by 0.03 eV on average (2% of the mean value), and by over 0.1 eV in 4 of 32, and the other direction's by 0.02 eV on average (1% of the mean value), and by over 0.1 eV in 3 of 32. In tests, mostly of metals' grain boundaries, a new search in a cell of about twice the area changed the easiest direction's value by 0.15 eV on average (8% of the mean value), and by over 0.1 eV in 7 of 12, and the other direction's by 0.13 eV on average (6% of the mean value), and by over 0.1 eV in 3 of 11. One ordered boundary or interface at 0 K isn't a real one, which is more disordered and has many routes.", "lab_check": "Too few measurements could be compared to pass or fail our migration barriers in conducting compounds. The mean error of r²SCAN was 1.56 eV for 3 loosely measured activation energies of guests in films of TiN (205% of their size, with all of ours too high). Such measurements disagree widely, and a film may have open gaps between its grains.", "clean_boundary": {"method": "r²SCAN", "crystal": "rock salt", "sigma": 13, "disorientation_deg": 22.62, "energy_J_m2": 2.097, "excess_volume_A": 0.46, "work_of_separation_J_m2": 2.26, "roomiest_hole_radius_A": 2.15, "roomiest_hole_radius_in_the_bulk_A": 1.83, "repeat_in_coincidence_cells": 1, "found_by": "A search of 489 trials on interatomic potentials, ranked by the learned PET-MAD, varied the grains' slide, the boundary's number of atoms and its repeat, at the crystal's composition. r²SCAN relaxed the lowest candidates, and this is the lowest of those that ended soundly, or the simplest that ties with it."}, "in_the_perfect_crystal": [{"defect": "the Ti vacancy", "searched": {"PET-MAD": {"starts": 5, "forms": 1, "paths": 2}, "r²SCAN": {"forms": 1, "paths": 1, "further_tops_looked_at": 1}}, "forms": [{"form": "A", "emptiest_Ti_site_before_it_was_emptied": {"neighbours_A": {"N": [2.12, 2.12, 2.12, 2.12, 2.12, 2.12]}, "next_atom_beyond_those_A": 2.99, "Voronoi_volume_A3": 9.5}, "nearest_atom_to_that_site_now_A": 2.18, "over_the_lowest_form_eV": {"r²SCAN": 0.0}}], "main_hops": [{"hop": 1, "between_forms": ["A", "A"], "atoms_that_move_A": [["Ti", 2.84]], "Ti_at_the_top": {"neighbours_A": {"N": [1.86, 1.86, 2.13, 2.13]}, "next_atom_beyond_those_A": 2.47, "Voronoi_volume_A3": 10.8, "Bader_charge_e": 1.8}, "top_over_its_two_ends_eV": {"r²SCAN": [3.87, 3.87]}, "top_over_the_lowest_form_eV": {"r²SCAN": 3.87}}], "lowest_route_in_any_direction": {"hops_in_a_repeat": 1, "repeat_A": 3.0, "highest_hop": 1, "migration_barrier_eV": {"r²SCAN": 3.87, "PBEsol": 4.01, "RPBE": 3.53}}}], "at_the_boundary": [{"defect": "the Ti vacancy", "searched": {"PET-MAD": {"starts": 47, "forms": 27, "paths": 354}, "r²SCAN": {"forms": 13, "paths": 6, "further_tops_looked_at": 7}}, "forms": [{"form": "A", "emptiest_Ti_site_before_it_was_emptied": {"height_A": 3.8, "neighbours_A": {"N": [2.07, 2.08, 2.12, 2.12, 2.21, 2.22]}, "next_atom_beyond_those_A": 2.8, "Voronoi_volume_A3": 9.6}, "nearest_atom_to_that_site_now_A": 2.11, "over_the_lowest_form_eV": {"r²SCAN": 0.0}}, {"form": "B", "emptiest_Ti_site_before_it_was_emptied": {"height_A": 1.71, "neighbours_A": {"N": [1.98, 2.0, 2.1, 2.12, 2.12]}, "next_atom_beyond_those_A": 2.77, "Voronoi_volume_A3": 10.6}, "nearest_atom_to_that_site_now_A": 1.99, "over_the_lowest_form_eV": {"r²SCAN": 0.14}}, {"form": "C", "emptiest_Ti_site_before_it_was_emptied": {"height_A": 4.88, "neighbours_A": {"N": [2.1, 2.12, 2.12, 2.12, 2.13, 2.21]}, "next_atom_beyond_those_A": 2.9, "Voronoi_volume_A3": 9.6}, "nearest_atom_to_that_site_now_A": 2.14, "over_the_lowest_form_eV": {"r²SCAN": 0.18}}, {"form": "D", "emptiest_Ti_site_before_it_was_emptied": {"height_A": 1.05, "neighbours_A": {"N": [1.95, 1.96, 2.06, 2.12, 2.12]}, "next_atom_beyond_those_A": 2.77, "Voronoi_volume_A3": 10.4}, "nearest_atom_to_that_site_now_A": 1.95, "over_the_lowest_form_eV": {"r²SCAN": 0.28}}, {"form": "E", "emptiest_Ti_site_before_it_was_emptied": {"height_A": 4.44, "neighbours_A": {"N": [2.08, 2.1, 2.12, 2.12, 2.13, 2.29]}, "next_atom_beyond_those_A": 2.8, "Voronoi_volume_A3": 9.7}, "nearest_atom_to_that_site_now_A": 2.1, "over_the_lowest_form_eV": {"r²SCAN": 0.4}}, {"form": "F", "emptiest_Ti_site_before_it_was_emptied": {"height_A": 2.57, "neighbours_A": {"N": [2.05, 2.06, 2.12, 2.12, 2.15, 2.2]}, "next_atom_beyond_those_A": 2.91, "Voronoi_volume_A3": 9.5}, "nearest_atom_to_that_site_now_A": 2.04, "over_the_lowest_form_eV": {"r²SCAN": 0.43}}, {"form": "G", "emptiest_Ti_site_before_it_was_emptied": {"height_A": 0.65, "neighbours_A": {"N": [2.07, 2.12, 2.12, 2.27, 2.29]}, "next_atom_beyond_those_A": 2.91, "Voronoi_volume_A3": 12.2}, "nearest_atom_to_that_site_now_A": 2.18, "over_the_lowest_form_eV": {"r²SCAN": 0.44}}, {"form": "H", "emptiest_Ti_site_before_it_was_emptied": {"height_A": 2.01, "neighbours_A": {"N": [2.05, 2.11, 2.12, 2.12, 2.14, 2.22]}, "next_atom_beyond_those_A": 2.89, "Voronoi_volume_A3": 9.6}, "nearest_atom_to_that_site_now_A": 2.09, "over_the_lowest_form_eV": {"r²SCAN": 0.56}}, {"form": "I", "emptiest_Ti_site_before_it_was_emptied": {"height_A": 0.65, "neighbours_A": {"N": [2.07, 2.12, 2.12, 2.27, 2.29]}, "next_atom_beyond_those_A": 2.91, "Voronoi_volume_A3": 12.2}, "nearest_atom_to_that_site_now_A": 2.12, "over_the_lowest_form_eV": {"r²SCAN": 0.65}}, {"form": "J", "emptiest_Ti_site_before_it_was_emptied": {"height_A": 2.06, "neighbours_A": {"N": [1.95, 2.01, 2.09, 2.12, 2.12]}, "next_atom_beyond_those_A": 2.86, "Voronoi_volume_A3": 10.5}, "nearest_atom_to_that_site_now_A": 1.98, "over_the_lowest_form_eV": {"r²SCAN": 0.71}}, {"form": "K", "emptiest_Ti_site_before_it_was_emptied": {"height_A": 2.99, "neighbours_A": {"N": [2.0, 2.12, 2.12, 2.17, 2.18, 2.18]}, "next_atom_beyond_those_A": 2.92, "Voronoi_volume_A3": 9.6}, "nearest_atom_to_that_site_now_A": 2.06, "over_the_lowest_form_eV": {"r²SCAN": 1.17}}], "main_hops": [{"hop": 1, "between_forms": ["J", "G"], "atoms_that_move_A": [["Ti", 3.78]], "Ti_at_the_top": {"height_A": 0.45, "neighbours_A": {"N": [1.94, 1.98]}, "next_atom_beyond_those_A": 2.54, "Voronoi_volume_A3": 14.5, "Bader_charge_e": 1.49}, "top_over_its_two_ends_eV": {"r²SCAN": [1.79, 2.06]}, "top_over_the_lowest_form_eV": {"r²SCAN": 2.5}}, {"hop": 2, "between_forms": ["K", "F"], "atoms_that_move_A": [["Ti", 2.64]], "Ti_at_the_top": {"height_A": 2.6, "neighbours_A": {"N": [1.93, 1.93, 2.11, 2.14]}, "next_atom_beyond_those_A": 2.54, "Voronoi_volume_A3": 11.3, "Bader_charge_e": 1.83}, "top_over_its_two_ends_eV": {"r²SCAN": [2.26, 3.0]}, "top_over_the_lowest_form_eV": {"r²SCAN": 3.43}}, {"hop": 3, "between_forms": ["A", "F"], "atoms_that_move_A": [["Ti", 2.95]], "Ti_at_the_top": {"height_A": 3.51, "neighbours_A": {"N": [1.88, 1.9, 2.08, 2.2]}, "next_atom_beyond_those_A": 2.45, "Voronoi_volume_A3": 10.5, "Bader_charge_e": 1.74}, "top_over_its_two_ends_eV": {"r²SCAN": [3.71, 3.28]}, "top_over_the_lowest_form_eV": {"r²SCAN": 3.71}}], "lowest_route_along_[001]": {"hops_in_a_repeat": 2, "repeat_A": {"[001]": 4.23, "[2-30]": 0.0}, "highest_hop": 1, "migration_barrier_eV": {"r²SCAN": 2.5, "PBEsol": 2.64, "RPBE": 2.33}}, "lowest_route_along_[2-30]": {"hops_in_a_repeat": 3, "repeat_A": {"[001]": 2.12, "[2-30]": 7.63}, "highest_hop": 3, "migration_barrier_eV": {"r²SCAN": 3.71, "PBEsol": 3.83, "RPBE": 3.43}}}], "result": {"in the perfect crystal": {"migration_barrier_eV": {"r²SCAN": 3.87, "PBEsol": 4.01, "RPBE": 3.53}}, "along [001]": {"migration_barrier_eV": {"r²SCAN": 2.5, "PBEsol": 2.64, "RPBE": 2.33}}, "along [2-30]": {"migration_barrier_eV": {"r²SCAN": 3.71, "PBEsol": 3.83, "RPBE": 3.43}}, "segregation_energy_eV_negative_if_bound": {"r²SCAN": -0.69, "PBEsol": -0.63, "RPBE": -0.59}, "easiest_top_over_the_lowest_state_in_the_perfect_crystal_eV": {"r²SCAN": 1.82, "PBEsol": 2.01, "RPBE": 1.75}, "easiest_direction_less_the_perfect_crystal_eV": {"r²SCAN": -1.37, "PBEsol": -1.38, "RPBE": -1.2}, "agreement": "The methods agree on the sign. In r²SCAN, PBEsol and RPBE the migration barrier is lower along the boundary. They span 0.18 eV, or 13% of the largest.", "with_the_segregation_energy_counted": {"about": "That difference plus the segregation energy is the change in the activation energy of the flux that this defect carries, while it's dilute and in equilibrium with the perfect crystal. A strongly bound one soon fills its sites, and then gains less. Another defect may carry more.", "easiest_direction_less_the_perfect_crystal_eV": {"r²SCAN": -2.05, "PBEsol": -2.01, "RPBE": -1.79}, "agreement": "The methods agree on the sign. In r²SCAN, PBEsol and RPBE that flux has a lower activation energy along the boundary. They span 0.26 eV, or 13% of the largest."}, "log10_rates": {"about": "The common logarithm of (kT/h) exp(−E/kT), per second, with that migration barrier as E. The prefactor is assumed, and entropies and correlation are left out, so it may be off by a few powers of ten. It's for a defect that is already there.", "at_100_C": {"easiest direction": {"r²SCAN": -20.9, "PBEsol": -22.8, "RPBE": -18.6, "spread": 4.2}, "perfect crystal": {"r²SCAN": -39.4, "PBEsol": -41.3, "RPBE": -34.8, "spread": 6.5}}, "at_400_C": {"easiest direction": {"r²SCAN": -5.6, "PBEsol": -6.6, "RPBE": -4.3, "spread": 2.3}, "perfect crystal": {"r²SCAN": -15.8, "PBEsol": -16.9, "RPBE": -13.3, "spread": 3.6}}}}, "structures": {"of": "the Ti vacancy, at the boundary, relaxed in r²SCAN", "cell_A": [[6.3483, -7.6297, 0.0], [6.3483, 7.6297, 0.0], [0.0, 0.0, 25.5731]], "boundary_at_z_A": 12.79, "symbols": "N N N N N N N N N N N N N N N N N N Ti Ti Ti Ti Ti Ti Ti Ti Ti Ti Ti Ti Ti Ti Ti N N N N N N N N N N N N N N N N N N N N N N N N N N N N N N N N N N N N N N N N N N N N N N N N N N N N N N N N N N N N N N N N N N N N N N N N N N N N N N N N N N N N N N N N N N N N N N N N N N N N N N N N N N N N Ti Ti Ti Ti Ti Ti Ti Ti Ti Ti Ti Ti Ti Ti Ti Ti Ti Ti Ti Ti Ti Ti Ti Ti Ti Ti Ti Ti Ti Ti Ti Ti Ti Ti Ti Ti Ti Ti Ti Ti Ti Ti Ti Ti Ti Ti Ti Ti Ti Ti Ti Ti Ti Ti Ti Ti Ti Ti Ti Ti Ti Ti Ti Ti Ti Ti Ti Ti Ti Ti Ti Ti Ti Ti Ti Ti Ti Ti Ti Ti Ti Ti Ti Ti Ti Ti Ti Ti Ti Ti Ti Ti Ti Ti Ti Ti Ti Ti Ti Ti Ti Ti Ti Ti Ti Ti Ti Ti Ti Ti", "lowest_form_A": [[1.06, 1.81, 0.38], [1.06, 4.76, 0.58], [3.17, 0.18, 1.67], [-1.06, 6.21, 23.64], [3.17, 3.3, 24.41], [3.17, 0.32, 24.59], [5.29, 1.81, 0.38], [5.29, 4.76, 0.58], [7.41, 0.18, 1.67], [3.17, 6.21, 23.64], [7.41, 3.3, 24.41], [7.41, 0.32, 24.59], [9.52, 1.81, 0.38], [9.52, 4.76, 0.58], [11.64, 0.18, 1.67], [7.41, 6.21, 23.64], [11.64, 3.3, 24.41], [11.64, 0.32, 24.59], [3.17, 1.77, 0.35], [-1.06, 4.66, 0.65], [1.06, 0.19, 1.71], [1.06, 3.33, 24.52], [1.06, 0.33, 24.52], [7.41, 1.77, 0.35], [3.17, 4.66, 0.65], [5.29, 0.19, 1.71], [5.29, 3.33, 24.52], [5.29, 0.33, 24.52], [11.64, 1.77, 0.35], [7.41, 4.66, 0.65], [9.52, 0.19, 1.71], [9.52, 3.33, 24.52], [9.52, 0.33, 24.52], [3.17, 3.11, 2.01], [-1.06, 5.99, 2.52], [1.06, 1.38, 3.3], [1.06, 4.32, 3.75], [1.05, 7.24, 4.42], [3.17, 2.56, 5.03], [-1.06, 5.47, 5.56], [1.06, 0.8, 6.18], [1.06, 3.73, 6.75], [1.04, 6.63, 7.31], [3.17, 2.05, 7.94], [-1.06, 4.88, 8.5], [1.01, 0.21, 9.06], [1.06, 3.18, 9.78], [1.05, 6.04, 10.23], [3.17, 1.52, 11.04], [-1.06, 4.33, 11.61], [-1.07, 7.31, 11.78], [1.05, 5.82, 13.15], [1.05, 2.87, 13.35], [-1.06, 7.45, 14.44], [-1.06, 4.53, 14.77], [3.17, 1.63, 15.28], [1.06, 6.24, 16.07], [1.06, 3.31, 16.51], [1.06, 0.4, 17.19], [-1.06, 5.06, 17.79], [3.17, 2.17, 18.33], [1.06, 6.84, 18.94], [1.06, 3.9, 19.52], [1.06, 1.0, 20.08], [-1.06, 5.63, 20.72], [3.17, 2.76, 21.28], [1.06, 7.43, 21.84], [1.06, 4.46, 22.56], [1.06, 1.6, 23.02], [7.4, 3.1, 2.0], [3.17, 5.99, 2.51], [5.29, 1.38, 3.3], [5.29, 4.32, 3.75], [5.3, 7.24, 4.42], [7.4, 2.57, 5.02], [3.17, 5.48, 5.55], [5.28, 0.8, 6.18], [5.29, 3.73, 6.75], [5.3, 6.63, 7.31], [7.39, 2.01, 7.94], [3.17, 4.88, 8.5], [5.34, 0.21, 9.06], [5.28, 3.18, 9.78], [5.3, 6.04, 10.23], [7.39, 1.42, 10.84], [3.17, 4.36, 11.6], [3.17, 7.32, 11.8], [5.29, 5.82, 13.15], [5.29, 2.87, 13.35], [3.17, 7.45, 14.45], [3.17, 4.52, 14.77], [7.4, 1.64, 15.29], [5.29, 6.24, 16.07], [5.29, 3.31, 16.51], [5.29, 0.4, 17.19], [3.17, 5.06, 17.78], [7.4, 2.17, 18.34], [5.29, 6.84, 18.94], [5.29, 3.9, 19.52], [5.29, 1.0, 20.08], [3.17, 5.63, 20.72], [7.41, 2.76, 21.28], [5.29, 7.43, 21.84], [5.29, 4.46, 22.56], [5.29, 1.6, 23.02], [11.64, 3.1, 2.0], [7.41, 5.99, 2.52], [9.52, 1.38, 3.29], [9.52, 4.31, 3.73], [9.52, 7.24, 4.43], [11.64, 2.57, 5.02], [7.41, 5.47, 5.56], [9.52, 0.8, 6.17], [9.52, 3.74, 6.74], [9.52, 6.6, 7.27], [11.65, 2.01, 7.94], [7.4, 4.88, 8.49], [9.52, 0.21, 9.06], [9.52, 3.17, 9.76], [9.52, 5.97, 10.27], [11.65, 1.42, 10.84], [7.41, 4.33, 11.61], [7.41, 7.31, 11.78], [9.52, 5.83, 13.14], [9.52, 2.85, 13.36], [7.41, 7.45, 14.44], [7.4, 4.53, 14.77], [11.64, 1.64, 15.29], [9.52, 6.25, 16.06], [9.52, 3.32, 16.52], [9.52, 0.4, 17.19], [7.4, 5.06, 17.79], [11.64, 2.17, 18.34], [9.52, 6.83, 18.94], [9.52, 3.9, 19.52], [9.52, 1.0, 20.08], [7.41, 5.63, 20.72], [11.64, 2.76, 21.28], [9.52, 7.43, 21.84], [9.52, 4.46, 22.56], [9.52, 1.6, 23.02], [1.06, 3.06, 2.01], [1.06, 5.94, 2.31], [3.17, 1.39, 3.31], [-1.06, 4.34, 3.72], [-1.07, 7.22, 4.46], [1.07, 2.54, 5.0], [1.05, 5.49, 5.55], [3.17, 0.78, 6.3], [3.17, 3.78, 6.73], [-1.12, 6.69, 7.36], [1.13, 1.96, 7.94], [1.06, 4.89, 8.54], [3.17, 3.08, 9.8], [-1.09, 6.07, 10.17], [1.09, 1.3, 10.7], [1.04, 4.31, 11.72], [1.05, 7.31, 11.72], [-1.07, 5.87, 13.12], [3.17, 2.94, 13.31], [1.06, 7.44, 14.49], [1.07, 4.57, 14.78], [1.06, 1.7, 15.07], [-1.06, 6.25, 16.08], [3.17, 3.28, 16.48], [3.17, 0.4, 17.23], [1.06, 5.09, 17.76], [1.06, 2.15, 18.31], [-1.06, 6.84, 18.98], [-1.06, 3.91, 19.54], [3.17, 0.97, 20.09], [1.06, 5.64, 20.69], [1.06, 2.75, 21.32], [-1.06, 7.41, 21.77], [-1.06, 4.51, 22.58], [3.17, 1.62, 23.0], [1.06, 6.32, 23.52], [5.29, 3.06, 2.01], [5.29, 5.94, 2.31], [7.4, 1.38, 3.31], [3.17, 4.35, 3.72], [3.17, 7.21, 4.45], [5.28, 2.54, 5.0], [5.3, 5.5, 5.54], [7.4, 0.8, 6.22], [7.41, 3.73, 6.76], [3.17, 6.68, 7.32], [5.22, 1.96, 7.94], [5.29, 4.89, 8.54], [7.46, 0.23, 8.98], [7.4, 3.12, 9.79], [3.17, 6.02, 10.22], [5.26, 1.3, 10.7], [5.3, 4.31, 11.72], [5.3, 7.31, 11.72], [3.17, 5.86, 13.13], [7.41, 2.96, 13.42], [5.29, 7.44, 14.49], [5.28, 4.57, 14.78], [5.29, 1.7, 15.07], [3.17, 6.26, 16.09], [7.4, 3.28, 16.5], [7.4, 0.41, 17.22], [5.29, 5.09, 17.76], [5.29, 2.15, 18.31], [3.17, 6.84, 18.98], [3.17, 3.91, 19.54], [7.4, 0.97, 20.1], [5.29, 5.64, 20.69], [5.29, 2.75, 21.32], [3.17, 7.41, 21.77], [3.17, 4.51, 22.58], [7.41, 1.62, 23.0], [5.29, 6.32, 23.52], [9.52, 3.06, 2.01], [9.52, 5.93, 2.31], [11.64, 1.38, 3.31], [7.4, 4.34, 3.72], [7.42, 7.22, 4.46], [9.52, 2.53, 4.99], [9.52, 5.45, 5.5], [11.64, 0.8, 6.22], [11.63, 3.73, 6.76], [7.47, 6.69, 7.36], [9.52, 2.0, 7.92], [9.52, 4.93, 8.54], [11.58, 0.23, 8.98], [11.64, 3.13, 9.79], [7.44, 6.07, 10.17], [9.52, 1.33, 10.75], [9.52, 4.3, 11.7], [9.52, 7.3, 11.67], [7.41, 5.87, 13.12], [11.63, 2.96, 13.42], [9.52, 7.44, 14.48], [9.52, 4.57, 14.77], [9.52, 1.69, 15.09], [7.41, 6.25, 16.08], [11.64, 3.28, 16.5], [11.64, 0.41, 17.22], [9.52, 5.09, 17.76], [9.52, 2.15, 18.31], [7.4, 6.84, 18.98], [7.4, 3.91, 19.54], [11.64, 0.97, 20.1], [9.52, 5.64, 20.69], [9.52, 2.75, 21.32], [7.41, 7.41, 21.77], [7.41, 4.51, 22.58], [11.64, 1.62, 23.0], [9.52, 6.32, 23.52]], "top_of_the_easiest_route_A": [[1.06, 1.81, 0.38], [1.06, 4.76, 0.58], [3.17, 0.18, 1.67], [-1.06, 6.21, 23.64], [3.17, 3.3, 24.41], [3.17, 0.32, 24.59], [5.29, 1.81, 0.38], [5.29, 4.76, 0.58], [7.41, 0.18, 1.67], [3.17, 6.21, 23.64], [7.41, 3.3, 24.41], [7.41, 0.32, 24.59], [9.52, 1.81, 0.38], [9.52, 4.76, 0.58], [11.64, 0.18, 1.67], [7.41, 6.21, 23.64], [11.64, 3.3, 24.41], [11.64, 0.32, 24.59], [3.17, 1.77, 0.35], [-1.06, 4.66, 0.65], [1.06, 0.19, 1.71], [1.06, 3.33, 24.52], [1.06, 0.33, 24.52], [7.41, 1.77, 0.35], [3.17, 4.66, 0.65], [5.29, 0.19, 1.71], [5.29, 3.33, 24.52], [5.29, 0.33, 24.52], [11.64, 1.77, 0.35], [7.41, 4.66, 0.65], [9.52, 0.19, 1.71], [9.52, 3.33, 24.52], [9.52, 0.33, 24.52], [3.18, 3.1, 2.0], [-1.06, 5.99, 2.51], [1.06, 1.38, 3.29], [1.06, 4.31, 3.74], [1.06, 7.23, 4.41], [3.18, 2.57, 5.01], [-1.05, 5.45, 5.55], [1.06, 0.79, 6.16], [1.06, 3.72, 6.74], [1.06, 6.62, 7.28], [3.18, 1.99, 7.93], [-1.06, 4.87, 8.49], [1.07, 0.15, 8.97], [1.05, 3.18, 9.72], [1.07, 6.03, 10.22], [3.28, 1.37, 10.77], [-1.06, 4.31, 11.63], [-1.04, 7.29, 11.79], [1.06, 5.8, 13.16], [0.95, 2.87, 13.49], [-1.07, 7.47, 14.45], [-1.06, 4.53, 14.8], [3.18, 1.6, 15.43], [1.05, 6.25, 16.07], [1.05, 3.33, 16.56], [1.05, 0.41, 17.19], [-1.06, 5.07, 17.8], [3.17, 2.17, 18.35], [1.05, 6.84, 18.95], [1.06, 3.91, 19.54], [1.05, 1.01, 20.09], [-1.06, 5.63, 20.74], [3.17, 2.76, 21.29], [1.06, 7.43, 21.85], [1.06, 4.46, 22.56], [1.06, 1.6, 23.03], [7.41, 3.1, 2.01], [3.18, 5.99, 2.51], [5.29, 1.38, 3.29], [5.29, 4.31, 3.74], [5.29, 7.23, 4.41], [7.41, 2.56, 5.01], [3.18, 5.46, 5.55], [5.29, 0.79, 6.16], [5.29, 3.73, 6.74], [5.3, 6.62, 7.31], [7.41, 2.0, 7.94], [3.18, 4.87, 8.49], [5.29, 0.19, 9.04], [5.29, 3.17, 9.77], [5.31, 6.05, 10.24], [7.41, 1.42, 10.86], [3.16, 4.28, 11.58], [3.19, 7.28, 11.79], [5.29, 5.83, 13.14], [5.37, 2.9, 13.39], [3.16, 7.45, 14.44], [3.17, 4.6, 14.86], [7.38, 1.64, 15.29], [5.28, 6.26, 16.07], [5.28, 3.31, 16.52], [5.29, 0.38, 17.24], [3.17, 5.07, 17.8], [7.4, 2.18, 18.34], [5.28, 6.84, 18.95], [5.29, 3.91, 19.52], [5.29, 1.01, 20.09], [3.17, 5.63, 20.73], [7.4, 2.76, 21.29], [5.29, 7.43, 21.84], [5.29, 4.46, 22.56], [5.29, 1.6, 23.03], [11.64, 3.1, 2.01], [7.41, 5.99, 2.5], [9.52, 1.38, 3.29], [9.53, 4.31, 3.74], [9.52, 7.23, 4.41], [11.64, 2.57, 5.01], [7.41, 5.44, 5.52], [9.53, 0.79, 6.16], [9.53, 3.72, 6.74], [9.53, 6.62, 7.3], [11.64, 2.0, 7.95], [7.41, 4.88, 8.5], [9.54, 0.2, 9.05], [9.53, 3.16, 9.77], [9.53, 6.01, 10.2], [11.52, 1.41, 10.82], [7.4, 4.34, 11.63], [7.47, 7.4, 11.79], [9.53, 5.82, 13.16], [9.52, 2.87, 13.37], [7.39, 7.45, 14.46], [7.4, 4.54, 14.79], [11.62, 1.64, 15.32], [9.52, 6.26, 16.08], [9.51, 3.33, 16.53], [9.51, 0.43, 17.2], [7.4, 5.07, 17.79], [11.63, 2.18, 18.35], [9.52, 6.83, 18.97], [9.52, 3.91, 19.53], [9.52, 1.01, 20.1], [7.4, 5.64, 20.73], [11.64, 2.76, 21.29], [9.52, 7.43, 21.85], [9.52, 4.46, 22.56], [9.52, 1.6, 23.03], [1.06, 3.06, 2.01], [1.06, 5.94, 2.31], [3.18, 1.39, 3.3], [-1.06, 4.34, 3.73], [-1.06, 7.22, 4.44], [1.06, 2.53, 4.99], [1.06, 5.49, 5.52], [3.17, 0.79, 6.2], [3.16, 3.72, 6.76], [-1.05, 6.67, 7.3], [1.06, 1.95, 8.02], [1.06, 4.91, 8.51], [3.12, 0.23, 8.99], [3.14, 3.11, 9.76], [-1.05, 5.99, 10.2], [1.03, 4.36, 11.58], [1.07, 7.28, 11.74], [-1.04, 5.86, 13.14], [2.26, 2.03, 12.33], [1.05, 7.44, 14.5], [1.11, 4.53, 14.79], [1.06, 1.64, 15.27], [-1.08, 6.26, 16.09], [3.18, 3.29, 16.5], [3.18, 0.4, 17.25], [1.06, 5.09, 17.76], [1.06, 2.16, 18.33], [-1.06, 6.84, 19.0], [-1.06, 3.92, 19.55], [3.17, 0.97, 20.11], [1.06, 5.64, 20.7], [1.06, 2.75, 21.33], [-1.06, 7.41, 21.78], [-1.06, 4.51, 22.58], [3.17, 1.62, 23.01], [1.06, 6.32, 23.52], [5.29, 3.06, 2.0], [5.29, 5.94, 2.31], [7.41, 1.38, 3.31], [3.18, 4.34, 3.73], [3.18, 7.21, 4.44], [5.28, 2.53, 4.99], [5.29, 5.47, 5.54], [7.41, 0.78, 6.21], [7.41, 3.71, 6.74], [3.17, 6.66, 7.3], [5.3, 1.98, 7.9], [5.31, 4.88, 8.55], [7.41, 0.19, 8.99], [7.4, 3.12, 9.8], [3.2, 6.0, 10.21], [5.35, 1.3, 10.71], [5.29, 4.29, 11.77], [5.38, 7.37, 11.71], [3.16, 5.8, 13.15], [7.46, 2.99, 13.44], [5.27, 7.43, 14.49], [5.22, 4.57, 14.78], [5.27, 1.76, 15.0], [3.16, 6.3, 16.13], [7.39, 3.3, 16.49], [7.39, 0.42, 17.24], [5.28, 5.09, 17.77], [5.28, 2.15, 18.33], [3.17, 6.86, 19.0], [3.17, 3.91, 19.55], [7.4, 0.98, 20.11], [5.29, 5.64, 20.7], [5.29, 2.76, 21.32], [3.17, 7.41, 21.77], [3.17, 4.51, 22.58], [7.4, 1.62, 23.0], [5.29, 6.32, 23.52], [9.52, 3.06, 2.0], [9.52, 5.94, 2.31], [11.64, 1.38, 3.31], [7.41, 4.35, 3.73], [7.41, 7.21, 4.43], [9.53, 2.52, 4.99], [9.53, 5.47, 5.53], [11.66, 0.79, 6.21], [11.66, 3.71, 6.76], [7.41, 6.62, 7.24], [9.52, 2.0, 7.92], [9.51, 4.87, 8.53], [11.71, 0.22, 9.0], [11.68, 3.06, 9.8], [7.42, 6.13, 10.19], [9.48, 1.29, 10.73], [9.52, 4.29, 11.71], [9.54, 7.24, 11.71], [7.41, 5.88, 13.15], [11.58, 2.96, 13.46], [9.52, 7.49, 14.48], [9.52, 4.58, 14.8], [9.52, 1.68, 15.13], [7.42, 6.25, 16.09], [11.63, 3.3, 16.52], [11.62, 0.42, 17.23], [9.52, 5.09, 17.78], [9.51, 2.16, 18.33], [7.4, 6.86, 18.98], [7.4, 3.92, 19.54], [11.64, 0.98, 20.11], [9.52, 5.65, 20.7], [9.52, 2.75, 21.32], [7.4, 7.41, 21.78], [7.4, 4.51, 22.58], [11.64, 1.62, 23.0], [9.52, 6.32, 23.52]]}, "run_times": ["search for forms and paths on the learned potential PET-MAD (251 atoms): 4,520 s on 16 vCPUs (Intel Xeon).", "r²SCAN relaxations of forms, paths and saddles in the DFT code, 12 runs (251 atoms): 25 to 127 s each on one H100.", "force constants on the learned potential PET-MAD, from which DFT's optimiser starts, 11 runs (251 atoms): 87 to 280 s each on 8 vCPUs (AMD EPYC, Intel Xeon).", "search for forms and paths on the learned potential PET-MAD, 9 runs (127 to 251 atoms): 3 to 375 s each on 8 vCPUs (AMD EPYC, Intel Xeon).", "r²SCAN single point, with a search for lower electronic states, in the DFT code, 15 runs (251 to 252 atoms): 75 to 117 s each on one H100.", "PBEsol stresses of the perfect crystal, for its lattice, in the DFT code (2 atoms): 5 s on 16 vCPUs (AMD EPYC).", "PBEsol single point, with a search for lower electronic states, in the DFT code, 4 runs (251 to 252 atoms): 35 to 46 s each on one H100.", "RPBE stresses of the perfect crystal, for its lattice, in the DFT code (2 atoms): 5 s on 16 vCPUs (AMD EPYC).", "RPBE single point, with a search for lower electronic states, in the DFT code, 4 runs (251 to 252 atoms): 37 to 38 s each on one H100.", "r²SCAN relaxations of forms, paths and saddles in the DFT code, 2 runs (127 atoms): 527 to 565 s each on 8 vCPUs (AMD EPYC).", "r²SCAN single point, with a search for lower electronic states, in the DFT code, 3 runs (127 to 128 atoms): 272 to 316 s each on 16 vCPUs (AMD EPYC).", "PBEsol single point, with a search for lower electronic states, in the DFT code, 2 runs (127 atoms): 18 to 22 s each on one H200.", "RPBE single point, with a search for lower electronic states, in the DFT code, 2 runs (127 atoms): 20 to 22 s each on one H200.", "PBEsol single point, with a search for lower electronic states, in the DFT code (128 atoms): 151 s on 16 vCPUs (AMD EPYC).", "RPBE single point, with a search for lower electronic states, in the DFT code (128 atoms): 141 s on 16 vCPUs (AMD EPYC)."]}